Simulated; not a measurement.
{"formula": "Ba3ThSe7", "space_group": "Imm2", "property": "relaxed structure and ground state", "method": {"name": "r²SCAN0", "program": "dft", "in_general": "The crystal is relaxed with density functional theory in a plane-wave PAW code, using r²SCAN0, a hybrid of r²SCAN with a quarter of exact exchange, with spin. DFT starts from a learned potential's guess (PET-MAD or PET-OMat) where that lies near the starting structure, and from the starting structure too where the guess goes far. A few collinear magnetic orders are tried wherever a moment survives, and the relaxation keeps the starting symmetry unless such an order lowers it. All this is at 0 K, for perfectly ordered crystals, without zero-point energy, spin–orbit coupling, a Hubbard U or long-range dispersion forces. Here r²SCAN relaxes each crystal first and searches its magnetic orders. r²SCAN0 then relaxes it again on a coarser k-mesh, and its energy is corrected to the usual mesh by the change that r²SCAN shows between the two. In HSE06, where we tested it, that leaves an error of about 2 meV per atom in an insulator, and up to 20 in a metal. Where both functionals give a crystal no moments and a gap of over 0.15 eV, and r²SCAN shows that the coarser mesh displaces its structure, that is corrected in the same way.", "caveats": ["Here k is in the reciprocal axes of the conventional cell. r²SCAN0 is meant for wide gaps. In our tests, those that it put under 5 eV were 0.8 eV too wide on average."]}, "notes": ["Thorium has no stable isotope, so this crystal is radioactive."], "structure": {"cell": {"a": 5.842, "b": 12.546, "c": 9.594}, "sites": [["Ba", "2a", 0, 0, 0], ["Ba", "4d", 0, 0.2603, 0.2924], ["Th", "2b", 0, 0.5, 0.9078], ["Se", "2a", 0, 0, 0.3469], ["Se", "4c", 0.2984, 0, 0.699], ["Se", "4d", 0, 0.2676, 0.9494], ["Se", "4d", 0, 0.4063, 0.6126]], "relaxed_in": "r²SCAN0", "starting_structure": "a calculated one from the Materials Project", "before_relaxation": {"space_group": "Imm2", "cell": {"a": 5.867, "b": 12.618, "c": 9.625}, "sites": [["Ba", "2a", 0, 0, 0], ["Ba", "4d", 0, 0.2606, 0.2925], ["Th", "2b", 0, 0.5, 0.9085], ["Se", "2a", 0, 0, 0.35], ["Se", "4c", 0.2969, 0, 0.6985], ["Se", "4d", 0, 0.268, 0.9487], ["Se", "4d", 0, 0.4057, 0.614]]}}, "values": {"volume_Å3_per_atom": 31.97, "density_g_per_cm3": 5.65, "formation_energy_eV_per_atom": -2.04, "band_gap_eV": 2.78, "least_direct_gap_eV": 2.8, "magnetic_order": "none"}, "notes_on_the_results": {"notes": ["Relaxed Ba₃ThSe₇: space group Imm2, 11 atoms in the primitive cell, 31.97 Å³ per atom, 5.65 g/cm³", "Neighbours: Ba1 has 9 Se (5 at 3.33, 2 at 3.37 and 2 at 3.39 Å). Ba2 has 9 Se at 3.29 to 3.98 Å. Th has 8 Se at 2.94 to 3.07 Å. Se1 has 2 Th at 2.98 Å (157° apart) and 3 Ba (2 at 3.31 and 1 at 3.33 Å). Se2 has 1 Se at 2.36 Å, 1 Th at 3.03 Å and 3 Ba (2 at 3.35 and 1 at 3.37 Å). Se3 has 1 Th at 2.94 Å and 4 Ba (1 at 3.29, 2 at 3.31 and 1 at 3.39 Å). Se4 has 1 Se at 2.35 Å, 1 Th at 3.07 Å and 5 Ba (2 at 3.33, 1 at 3.58 and 2 at 3.98 Å).", "Formation energy: −2.040 eV per atom, from bcc Ba (space group Im-3m), fcc Th (space group Fm-3m) and trigonal Se (space group P3_121).", "Magnetism: no moments.", "r²SCAN had relaxed the crystal to 32.15 Å³ per atom.", "Band gap (r²SCAN0): 2.78 eV, indirect, from a point near k = (0.51, 0, 0) to the zone-boundary point k = (0.5, 0.5, 0). At their nearest, the two edges' k-points lie 0.25 Å⁻¹ apart. The least direct gap is 2.80 eV, at a point near k = (0.51, 0, 0). On this structure r²SCAN's gap is 1.34 eV, and its least direct gap is 1.36 eV. Here k is in the reciprocal axes of the conventional cell. r²SCAN0 is meant for wide gaps. In our tests, those that it put under 5 eV were 0.8 eV too wide on average."]}, "run_times": {"this_calculation": ["r²SCAN single point, 4 runs (11 atoms): from 9 s (24 k-points) to 23 s (192 k-points) on 4 vCPUs (AMD EPYC), summing to 68 s.", "r²SCAN relaxation (11 atoms, 32 k-points, 6 steps): 17 s on 4 vCPUs (AMD EPYC).", "r²SCAN0 relaxation (11 atoms, 24 k-points, 6 steps): 74 s on 16 vCPUs (AMD EPYC).", "r²SCAN single point with band energies, 2 runs (11 atoms, 32 k-points): 16 s (bands at 28 k-points) and 25 s (bands at 55 k-points) on 4 vCPUs (AMD EPYC).", "r²SCAN0 single point with band energies (11 atoms, 45 k-points, bands at 4 k-points): 53 s on 16 vCPUs (AMD EPYC).", "Together these used 42 vCPU-minutes."]}}